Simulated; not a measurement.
{"subject": "A step of wet etching: the Ga–As bond of Ga(OH)₂(H₂O)–AsH₂, attacked in water by H₂O₂, as an oxidant, with 1 further water molecule", "context": "The cluster is a free molecule that stands for one site of GaAs, with no lattice to hold it. A metal starts with at most four neighbours here, fewer than it has in many solids, and so may react far more easily than its film. Its levels include its uptake of water, which is taken to be fast, so they aren't like for like with a nonmetal's. It can take up only the case's own few waters, which it shares with any second metal, so it may still have too few. The etchant is met in peroxide baths. Clusters and etchants are crossed systematically, so this needn't be a workable etch, and one step's rate isn't a film's etch rate.", "cluster_smiles": "[OH][Ga:1]([OH])(<-[OH2])[AsH2:2]", "etchant_smiles": "[OH:3][OH:4]", "numbered_atoms": "1 is the centre, 2 leaves it, and 3 or an atom like it attacks, and parts from 4. Protons on N, O, S and halogens are free to move, so the names are of the starting forms.", "total_charge": 0, "method": {"search": "A learned potential (OrbMol-v2), with a correction for the solvent that we fitted to DFT, searched at random for the complexes, intermediates and saddles, with protons passing directly or by way of the other molecules. It kept only paths on which the named etchant breaks the named bond, though a water may bind the centre too, and which leave the cluster's other bonds whole. So an attack by another of the molecules, on another bond or on a capping group may be faster. Most of that search ran on a quicker network that we taught to copy the potential, which then refined the lowest. A second search tried more of the waters on each metal, and other ways of sharing them and their protons, at the minima and saddles of the likelier paths, and a third did so again at those that then seemed to decide the barrier. DFT converged those that seemed clearly lower, and ωB97M-V chose among them. B3LYP-D4 binds each of a metal's ligands about 10 kJ/mol more weakly than ωB97M-V. That, and its liking for H₃O⁺, were then allowed for in choosing those forms, the paths and the side wells. A further search sought only a 1,2-shift, in which the oxidant's O binds one end of the bond, and the other end moves on to it as the oxidant splits. All structures are closed shells, so no path by way of radicals, or of the solid's own electrons and holes, was searched.", "structures_and_vibrations": "B3LYP-D4 in PySCF, in a C-PCM continuum of water with SMD's radii (but at least 2 Å for metals), then converged the lowest candidates, followed each saddle downhill to both its ends by relaxations in short steps, and gave the vibrations, by differences of its forces. Its basis is def2-SVP on H to F, and def2-TZVP on heavier atoms without the main groups' f functions, with diffuse functions on N, chalcogens and halogens. Every structure, vibration and energy here is from DFT or beyond. ", "energies": "Final energies are single points by PySCF, in the def2-TZVPD basis with density fitting, in SMD's continuum of water at 25 °C, with SMD18's radii for Br and I and at least 2 Å for each metal. Elements past Kr have def2's scalar-relativistic core potentials, and there is no other relativity, no spin–orbit coupling and no counterpoise correction. The second continuum is C-PCM, with 1.2 times the van der Waals radii (1.32 Å for H, and at least 2.4 Å for metals) and no surface tensions. The values in a vacuum are on the same structures. There most ions with two or more negative charges don't bind their last electrons, which only the basis holds in. CCSD(T) is a composite estimate of its basis limit in a vacuum, with ωB97M-V's solvation energy added: Hartree–Fock in quadruple zeta, MP2's correlation extrapolated from triple and quadruple zeta (both by PySCF), and Psi4's DLPNO-CCSD(T) less its local MP2 in triple zeta, with its normal cut-offs, but for a tight one on pairs and looser ones on triples. The bases are jun-cc-pV(n+d)Z for H, B to F and Al to Cl, cc-pwCVnZ for the d block, and aug-cc-pwCVnZ less its highest diffuse shell for the heavier p block, with core potentials from Cu on. The d block's outer cores and the heavier p block's d shells are correlated, and other cores are frozen. On 14 small reactions of ours, the local approximation was 0.014 eV (0.6% of their mean size) from canonical CCSD(T) on average, and at most 0.04 eV (3%), and bound every complex a little too weakly.", "charges_and_bond_orders": "Charges, Wiberg's bond orders (both in intrinsic atomic orbitals) and frontier levels are ωB97M-V's in SMD. Atoms are numbered by their lines in that point's own structure, and angles are in degrees.", "free_energies": "A free energy adds to each method's energy the zero-point and thermal terms of a rigid rotor and harmonic oscillator, with Grimme's free-rotor entropy for soft modes, at 1 mol/L. Each state is the lowest arrangement that was found for it, with no symmetry number or entropy of conformers, so values are for one bond. Changes of conformer and of hydrogen bonds, the moves of protons away from an intermediate's centre or within the reactants' and products' complexes, and a metal's uptake of water are all taken to be fast.", "barriers_and_rates": "The barrier is the largest rise in free energy along the path, from the separate reactants, their complex, or any intermediate that is reached before that rise's top. B3LYP-D4, with estimated thermal terms, judges which minima off the path are so reached. But where such a minimum seemed deep enough to raise the barrier, and its way in lay within about 30 kJ/mol of that top, ωB97M-V at 25 °C settles it for all methods. Every method's barrier is along the path that is lowest by ωB97M-V, which needn't be its own lowest. Rates are Eyring's, with no tunnelling or recrossing. The continuum is that of pure water at 25 °C at every temperature, which is a rough stand-in for a hot or concentrated bath, and its own entropy is counted in the energy. Bringing molecules together costs a gas's entropy here, so a barrier from the separate reactants probably grows too fast with temperature, by roughly 15 kJ/mol in 100 K, and these rates give no reliable activation energy."}, "known_errors": "These calculations missed their check against measurements, in every method. On 31 measured rates of molecules in water, ωB97M-V's barriers are 13 kJ/mol (17%) off on average, which is over a hundredfold in rate. It orders 49 of 53 clearly different pairs of molecules' rates rightly, but its differences are about as far off as the measured ones are large. Against 19 etch rates of Si, Ge and their compounds, each taken as one site's barrier, it's 27 kJ/mol (30%) off, and orders only 16 of 21 clear pairs rightly, so it doesn't predict selectivities. Its 22 activation energies are 30 kJ/mol (51%) too low on average. No molecule tested an oxidation, fluoride's attack on Si, or any bond of Si or Ge but Si–O, and nothing tested HfO₂, ZrO₂, a low-k film or any III–V compound but AlN. For metals, ωB97M-V's barriers are 15 kJ/mol (29%) too low on average for eight exchanges on dissolved Al and Ga. Against nine etch rates of metals' oxides they are 44 (54%) too low, and order only 8 of 14 clear pairs rightly. In our oxidations by peroxides, ωB97M-V is on average 14 kJ/mol (about 12% of the barrier) above CCSD(T) at 100 highest saddles whose O–O is over 1.7 Å, by up to 49, but on average level with it at 292 shorter ones. So a barrier with a long O–O is probably too high, and its choice between two mechanisms with unlike O–O lengths is unreliable. The products' complex is the lowest oxidised form that was found, which may lie further steps beyond the last saddle. In our own tests, three new searches in place of the one, with an earlier and less thorough way of following them up, moved 102 barriers by 4 kJ/mol (6%) on average, 13 of them by over 10, and by at most 26. Converging and vibrating the structures again in a triple-zeta basis on every atom moved 21 smaller cases' barriers by 1.2 kJ/mol (1.4%) on average, and by at most 4. The forces leave out the grid's response. Adding it, on a finer grid, moved 34 structures' free energies by 0.3 kJ/mol on average (0.4% of a typical barrier), and by at most 3.", "separate_reactants": {"about": "The zero of every level is the cluster alone at 1 mol/L, and the etchant together with its waters at 1 mol/L, each in the continuum. Its metal has taken up no more water there, so the other levels include any that it then binds.", "cluster": {"centre": "Ga2", "centre's_charge": 1.08, "centre's_neighbours": [{"atoms": "Ga2–As5", "group": "AsH₂, which leaves", "length_ang": 2.428, "bond_order": 0.95, "charge": -0.14}, {"atoms": "Ga2–O1", "group": "OH", "length_ang": 1.856, "bond_order": 0.68, "charge": -0.94, "hydrogen_bonds_accepted": 0, "angle_from_the_leaving_atom": 122}, {"atoms": "Ga2–O3", "group": "OH₂", "length_ang": 2.097, "bond_order": 0.33, "charge": -0.68, "hydrogen_bonds_accepted": 0, "angle_from_the_leaving_atom": 106}, {"atoms": "Ga2–O4", "group": "OH", "length_ang": 1.854, "bond_order": 0.68, "charge": -0.94, "hydrogen_bonds_accepted": 0, "angle_from_the_leaving_atom": 123}], "highest_filled_eV": -8.891, "lowest_empty_eV": 0.555}, "etchant_with_its_waters": {"molecules": "H₂O₂ + H₂O", "highest_filled_eV": -10.835}}, "mechanism": "oxidation in several steps", "lowest_path_found": [{"point": "the reactants' complex", "molecules": "AsGaH₆O₃ + H₂O₂ + H₂O", "free_energy_at_25_C_kJ_per_mol": {"ωB97M-V": 7.7, "PBE0-D3(BJ)": -0.9, "r²SCAN-D4": -4.6, "LC-ωPBE-D3(BJ)": 9.0, "ωB97M-V in C-PCM": 0.8}, "energy_without_thermal_terms_by_ωB97M-V_kJ_per_mol": -61.9, "centre": "Ga2", "centre's_charge": 1.07, "centre's_neighbours": [{"atoms": "Ga2–As5", "group": "AsH₂, which leaves", "length_ang": 2.422, "bond_order": 0.98, "charge": -0.11}, {"atoms": "Ga2–O1", "group": "OH", "length_ang": 1.867, "bond_order": 0.64, "charge": -0.88, "hydrogen_bonds_accepted": 1, "angle_from_the_leaving_atom": 126}, {"atoms": "Ga2–O3", "group": "OH", "length_ang": 1.875, "bond_order": 0.63, "charge": -0.88, "hydrogen_bonds_accepted": 1, "angle_from_the_leaving_atom": 122}, {"atoms": "Ga2–O4", "group": "OH₂", "length_ang": 2.042, "bond_order": 0.38, "charge": -0.7, "hydrogen_bonds_accepted": 0, "angle_from_the_leaving_atom": 107}]}, {"point": "saddle 1", "what": "Between the two ends of its descents, Ga2–O6 forms and Ga2–O4 breaks.", "unstable_mode_per_cm": "88i", "that_mode_mostly_changes": ["Ga2–O4"], "free_energy_at_25_C_kJ_per_mol": {"ωB97M-V": 39.8, "PBE0-D3(BJ)": 36.9, "r²SCAN-D4": 30.0, "LC-ωPBE-D3(BJ)": 45.0, "ωB97M-V in C-PCM": 30.0}, "energy_without_thermal_terms_by_ωB97M-V_kJ_per_mol": -22.4, "centre": "Ga2", "centre's_charge": 1.02, "centre's_neighbours": [{"atoms": "Ga2–As5", "group": "AsH₂, which leaves", "length_ang": 2.413, "bond_order": 1.0, "charge": -0.08}, {"atoms": "Ga2–O1", "group": "OH", "length_ang": 1.864, "bond_order": 0.65, "charge": -0.89, "hydrogen_bonds_accepted": 1, "angle_from_the_leaving_atom": 129}, {"atoms": "Ga2–O3", "group": "OH", "length_ang": 1.881, "bond_order": 0.61, "charge": -0.89, "hydrogen_bonds_accepted": 2, "angle_from_the_leaving_atom": 121}, {"atoms": "Ga2–O4", "group": "OH₂", "length_ang": 2.906, "bond_order": 0.09, "charge": -0.78, "hydrogen_bonds_accepted": 0, "angle_from_the_leaving_atom": 86}, {"atoms": "Ga2–O6", "group": "OH(O)", "length_ang": 2.189, "bond_order": 0.3, "charge": -0.37, "hydrogen_bonds_accepted": 0, "angle_from_the_leaving_atom": 104}]}, {"point": "intermediate 1", "what": "an intermediate with the bond whole, and a new group other than water on the metal", "molecules": "AsGaH₆O₄ + 2 H₂O", "free_energy_at_25_C_kJ_per_mol": {"ωB97M-V": 27.0, "PBE0-D3(BJ)": 18.4, "r²SCAN-D4": 13.7, "LC-ωPBE-D3(BJ)": 29.2, "ωB97M-V in C-PCM": 16.3}, "energy_without_thermal_terms_by_ωB97M-V_kJ_per_mol": -36.9, "centre": "Ga2", "centre's_charge": 1.06, "centre's_neighbours": [{"atoms": "Ga2–As5", "group": "AsH₂, which leaves", "length_ang": 2.419, "bond_order": 0.99, "charge": -0.1}, {"atoms": "Ga2–O1", "group": "OH", "length_ang": 1.873, "bond_order": 0.63, "charge": -0.9, "hydrogen_bonds_accepted": 1, "angle_from_the_leaving_atom": 123}, {"atoms": "Ga2–O4", "group": "OH", "length_ang": 1.859, "bond_order": 0.65, "charge": -0.88, "hydrogen_bonds_accepted": 1, "angle_from_the_leaving_atom": 125}, {"atoms": "Ga2–O7", "group": "OH(O)", "length_ang": 2.116, "bond_order": 0.34, "charge": -0.38, "hydrogen_bonds_accepted": 0, "angle_from_the_leaving_atom": 106}], "imaginary_modes_counted_as_real_per_cm": ["41i"]}, {"point": "saddle 2", "what": "Between the two ends of its descents, H11 moves from O6 to O4, H15 moves from O4 to O8 and H17 moves from O8 to As5.", "unstable_mode_per_cm": "1092i", "that_mode_mostly_changes": ["O8–H17", "As5–H17"], "free_energy_at_25_C_kJ_per_mol": {"ωB97M-V": 87.9, "PBE0-D3(BJ)": 71.4, "r²SCAN-D4": 63.6, "LC-ωPBE-D3(BJ)": 74.5, "ωB97M-V in C-PCM": 94.3}, "energy_without_thermal_terms_by_ωB97M-V_kJ_per_mol": 43.3, "centre": "Ga2", "centre's_charge": 1.13, "centre's_neighbours": [{"atoms": "Ga2–As5", "group": "AsH₃, which leaves", "length_ang": 2.449, "bond_order": 0.78, "charge": 0.09}, {"atoms": "Ga2–O1", "group": "OH", "length_ang": 1.855, "bond_order": 0.68, "charge": -0.94, "hydrogen_bonds_accepted": 0, "angle_from_the_leaving_atom": 119}, {"atoms": "Ga2–O3", "group": "OH", "length_ang": 1.855, "bond_order": 0.68, "charge": -0.95, "hydrogen_bonds_accepted": 0, "angle_from_the_leaving_atom": 116}, {"atoms": "Ga2–O6", "group": "O(O)", "length_ang": 1.929, "bond_order": 0.51, "charge": -0.53, "hydrogen_bonds_accepted": 1, "angle_from_the_leaving_atom": 99}], "other_changing_bonds": [{"atoms": "As5–H17", "length_ang": 1.724, "bond_order": 0.59}, {"atoms": "O8–H17", "length_ang": 1.304, "bond_order": 0.34}]}, {"point": "intermediate 2", "what": "an intermediate with the bond whole, and a new group other than water on the metal", "molecules": "AsGaH₆O₄ + 2 H₂O", "free_energy_at_25_C_kJ_per_mol": {"ωB97M-V": 38.5, "PBE0-D3(BJ)": 35.0, "r²SCAN-D4": 29.1, "LC-ωPBE-D3(BJ)": 27.2, "ωB97M-V in C-PCM": 51.3}, "energy_without_thermal_terms_by_ωB97M-V_kJ_per_mol": -10.3, "centre": "Ga2", "centre's_charge": 1.2, "centre's_neighbours": [{"atoms": "Ga2–As5", "group": "AsH₃, which leaves", "length_ang": 2.499, "bond_order": 0.66, "charge": 0.39}, {"atoms": "Ga2–O1", "group": "OH", "length_ang": 1.844, "bond_order": 0.7, "charge": -0.93, "hydrogen_bonds_accepted": 0, "angle_from_the_leaving_atom": 111}, {"atoms": "Ga2–O3", "group": "OH", "length_ang": 1.858, "bond_order": 0.64, "charge": -0.89, "hydrogen_bonds_accepted": 1, "angle_from_the_leaving_atom": 107}, {"atoms": "Ga2–O7", "group": "O(O)", "length_ang": 1.875, "bond_order": 0.6, "charge": -0.58, "hydrogen_bonds_accepted": 0, "angle_from_the_leaving_atom": 106}]}, {"point": "saddle 3", "what": "Between the two ends of its descents, As5–O7 forms, Ga2–As5 breaks, O6–O7 breaks and H11 moves from O4 to O6.", "unstable_mode_per_cm": "550i", "that_mode_mostly_changes": ["O6–O7", "As5–O7"], "free_energy_at_25_C_kJ_per_mol": {"ωB97M-V": 115.9, "PBE0-D3(BJ)": 97.3, "r²SCAN-D4": 54.7, "LC-ωPBE-D3(BJ)": 132.9, "ωB97M-V in C-PCM": 114.2}, "energy_without_thermal_terms_by_ωB97M-V_kJ_per_mol": 64.7, "centre": "Ga2", "centre's_charge": 1.3, "centre's_neighbours": [{"atoms": "Ga2–As5", "group": "AsH₃(O), which leaves", "length_ang": 2.957, "bond_order": 0.22, "charge": 0.44}, {"atoms": "Ga2–O1", "group": "OH", "length_ang": 1.856, "bond_order": 0.64, "charge": -0.9, "hydrogen_bonds_accepted": 1, "angle_from_the_leaving_atom": 98}, {"atoms": "Ga2–O3", "group": "OH", "length_ang": 1.837, "bond_order": 0.71, "charge": -0.93, "hydrogen_bonds_accepted": 0, "angle_from_the_leaving_atom": 95}, {"atoms": "Ga2–O4", "group": "OH₂", "length_ang": 1.984, "bond_order": 0.42, "charge": -0.72, "hydrogen_bonds_accepted": 0, "angle_from_the_leaving_atom": 145}, {"atoms": "Ga2–O7", "group": "O(As)(O)", "length_ang": 1.901, "bond_order": 0.55, "charge": -0.57, "hydrogen_bonds_accepted": 0, "angle_from_the_leaving_atom": 51}], "other_changing_bonds": [{"atoms": "As5–O7", "length_ang": 2.287, "bond_order": 0.34}, {"atoms": "O6–O7", "length_ang": 1.773, "bond_order": 0.67}]}, {"point": "the products' complex", "molecules": "AsGaH₆O₄ + 2 H₂O", "free_energy_at_25_C_kJ_per_mol": {"ωB97M-V": -310.6, "PBE0-D3(BJ)": -300.1, "r²SCAN-D4": -308.7, "LC-ωPBE-D3(BJ)": -309.8, "ωB97M-V in C-PCM": -302.7}, "energy_without_thermal_terms_by_ωB97M-V_kJ_per_mol": -365.8, "centre": "Ga2", "centre's_charge": 1.36, "centre's_neighbours": [{"atoms": "Ga2–As5", "group": "AsH₂(O), which leaves", "length_ang": 3.421, "bond_order": 0.03, "charge": 0.62}, {"atoms": "Ga2–O1", "group": "OH", "length_ang": 1.84, "bond_order": 0.69, "charge": -0.94, "hydrogen_bonds_accepted": 0}, {"atoms": "Ga2–O3", "group": "OH", "length_ang": 1.843, "bond_order": 0.69, "charge": -0.94, "hydrogen_bonds_accepted": 0}, {"atoms": "Ga2–O4", "group": "OH", "length_ang": 1.852, "bond_order": 0.64, "charge": -0.89, "hydrogen_bonds_accepted": 1}, {"atoms": "Ga2–O6", "group": "OH(As)", "length_ang": 1.942, "bond_order": 0.45, "charge": -0.77, "hydrogen_bonds_accepted": 0}]}], "barrier": {"at_25_C_kJ_per_mol": {"ωB97M-V": 115.9, "PBE0-D3(BJ)": 98.1, "r²SCAN-D4": 68.2, "LC-ωPBE-D3(BJ)": 132.9, "ωB97M-V in C-PCM": 114.2}, "range_over_the_methods_kJ_per_mol": 64.7, "that_range_as_percent_of_ωB97M-V's_barrier": 56, "by_ωB97M-V_it_runs": "from the separate reactants to saddle 3", "its_parts_by_ωB97M-V_kJ_per_mol": {"energy_in_a_vacuum": -0.8, "the_continuum": 65.5, "zero_point_energy": -2.9, "thermal_enthalpy": -4.0, "minus_T_times_entropy": 58.1}, "the_same_rise_by_the_structures'_B3LYP-D4_kJ_per_mol": 81.5}, "rates": [{"celsius": 25, "barrier_by_ωB97M-V_kJ_per_mol": 115.9, "log10_of_the_rate_per_second_with_1_mol_per_L_of_etchant": {"ωB97M-V": -7.5, "PBE0-D3(BJ)": -4.4, "r²SCAN-D4": 0.8, "LC-ωPBE-D3(BJ)": -10.5, "ωB97M-V in C-PCM": -7.2}}, {"celsius": 80, "barrier_by_ωB97M-V_kJ_per_mol": 126.6, "log10_of_the_rate_per_second_with_1_mol_per_L_of_etchant": {"ωB97M-V": -5.9, "PBE0-D3(BJ)": -3.1, "r²SCAN-D4": 1.9, "LC-ωPBE-D3(BJ)": -8.4, "ωB97M-V in C-PCM": -5.6}}], "another_path": {"mechanism": "oxidation in several steps", "points": ["the reactants' complex", {"point": "saddle 4", "what": "Between the two ends of its descents, H12 moves from O4 to O6, H15 moves from O6 to O8 and H18 moves from O8 to As5.", "unstable_mode_per_cm": "1134i", "that_mode_mostly_changes": ["O8–H18", "As5–H18"], "free_energy_at_25_C_kJ_per_mol": {"ωB97M-V": 90.3, "PBE0-D3(BJ)": 70.9, "r²SCAN-D4": 63.6, "LC-ωPBE-D3(BJ)": 75.7, "ωB97M-V in C-PCM": 95.1}, "energy_without_thermal_terms_by_ωB97M-V_kJ_per_mol": 35.9, "centre": "Ga2", "centre's_charge": 1.15, "centre's_neighbours": [{"atoms": "Ga2–As5", "group": "AsH₃, which leaves", "length_ang": 2.444, "bond_order": 0.78, "charge": 0.06}, {"atoms": "Ga2–O1", "group": "OH", "length_ang": 1.857, "bond_order": 0.69, "charge": -0.94, "hydrogen_bonds_accepted": 0, "angle_from_the_leaving_atom": 120}, {"atoms": "Ga2–O3", "group": "OH", "length_ang": 1.882, "bond_order": 0.6, "charge": -0.89, "hydrogen_bonds_accepted": 1, "angle_from_the_leaving_atom": 108}, {"atoms": "Ga2–O4", "group": "OH", "length_ang": 1.893, "bond_order": 0.58, "charge": -0.89, "hydrogen_bonds_accepted": 1, "angle_from_the_leaving_atom": 108}], "other_changing_bonds": [{"atoms": "As5–H18", "length_ang": 1.735, "bond_order": 0.58}, {"atoms": "O6–H12", "length_ang": 1.02, "bond_order": 0.68}, {"atoms": "O8–H18", "length_ang": 1.29, "bond_order": 0.35}]}, {"point": "intermediate 3", "what": "an intermediate with the bond whole, and no new group other than water on the metal", "molecules": "AsGaH₆O₃ + H₂O₂ + H₂O", "free_energy_at_25_C_kJ_per_mol": {"ωB97M-V": 33.5, "PBE0-D3(BJ)": 28.6, "r²SCAN-D4": 24.8, "LC-ωPBE-D3(BJ)": 19.5, "ωB97M-V in C-PCM": 49.1}, "energy_without_thermal_terms_by_ωB97M-V_kJ_per_mol": -23.3, "centre": "Ga2", "centre's_charge": 1.2, "centre's_neighbours": [{"atoms": "Ga2–As5", "group": "AsH₃, which leaves", "length_ang": 2.495, "bond_order": 0.67, "charge": 0.39}, {"atoms": "Ga2–O1", "group": "OH", "length_ang": 1.848, "bond_order": 0.71, "charge": -0.93, "hydrogen_bonds_accepted": 0, "angle_from_the_leaving_atom": 104}, {"atoms": "Ga2–O3", "group": "OH", "length_ang": 1.861, "bond_order": 0.63, "charge": -0.88, "hydrogen_bonds_accepted": 1, "angle_from_the_leaving_atom": 109}, {"atoms": "Ga2–O4", "group": "OH", "length_ang": 1.86, "bond_order": 0.63, "charge": -0.89, "hydrogen_bonds_accepted": 1, "angle_from_the_leaving_atom": 109}]}, {"point": "saddle 5", "what": "Between the two ends of its descents, Ga2–O6 forms, H15 moves from O6 to O8 and H18 moves from O8 to O1.", "unstable_mode_per_cm": "789i", "that_mode_mostly_changes": ["O1–H18", "O8–H18", "O6–H15"], "free_energy_at_25_C_kJ_per_mol": {"ωB97M-V": 68.3, "PBE0-D3(BJ)": 62.9, "r²SCAN-D4": 44.7, "LC-ωPBE-D3(BJ)": 60.1, "ωB97M-V in C-PCM": 70.2}, "energy_without_thermal_terms_by_ωB97M-V_kJ_per_mol": 24.6, "centre": "Ga2", "centre's_charge": 1.21, "centre's_neighbours": [{"atoms": "Ga2–As5", "group": "AsH₃, which leaves", "length_ang": 2.774, "bond_order": 0.43, "charge": 0.29}, {"atoms": "Ga2–O1", "group": "OH", "length_ang": 1.924, "bond_order": 0.52, "charge": -0.81, "hydrogen_bonds_accepted": 1, "angle_from_the_leaving_atom": 87}, {"atoms": "Ga2–O3", "group": "OH", "length_ang": 1.867, "bond_order": 0.62, "charge": -0.91, "hydrogen_bonds_accepted": 1, "angle_from_the_leaving_atom": 90}, {"atoms": "Ga2–O4", "group": "OH", "length_ang": 1.847, "bond_order": 0.69, "charge": -0.94, "hydrogen_bonds_accepted": 0, "angle_from_the_leaving_atom": 88}, {"atoms": "Ga2–O6", "group": "O(O)", "length_ang": 2.064, "bond_order": 0.4, "charge": -0.5, "hydrogen_bonds_accepted": 1, "angle_from_the_leaving_atom": 177}], "other_changing_bonds": [{"atoms": "O1–H18", "length_ang": 1.287, "bond_order": 0.35}, {"atoms": "O6–H15", "length_ang": 1.362, "bond_order": 0.29}, {"atoms": "O8–H15", "length_ang": 1.101, "bond_order": 0.55}, {"atoms": "O8–H18", "length_ang": 1.147, "bond_order": 0.48}], "other_imaginary_modes_counted_as_real_per_cm": ["33i"]}, "intermediate 2", "saddle 3", "the products' complex"], "barrier_at_25_C_kJ_per_mol": {"ωB97M-V": 115.9, "PBE0-D3(BJ)": 98.1, "r²SCAN-D4": 68.2, "LC-ωPBE-D3(BJ)": 132.9, "ωB97M-V in C-PCM": 114.2}}, "a_third_path": {"mechanism": "oxidation in several steps", "points": ["the reactants' complex", {"point": "saddle 6", "what": "Between the two ends of its descents, As5–O6 forms, O6–O7 breaks and H15 moves from O6 to O7.", "unstable_mode_per_cm": "533i", "that_mode_mostly_changes": ["O6–O7", "As5–O6"], "free_energy_at_25_C_kJ_per_mol": {"ωB97M-V": 119.7, "PBE0-D3(BJ)": 89.7, "r²SCAN-D4": 55.3, "LC-ωPBE-D3(BJ)": 136.5, "ωB97M-V in C-PCM": 122.6}, "energy_without_thermal_terms_by_ωB97M-V_kJ_per_mol": 70.0, "centre": "Ga2", "centre's_charge": 1.12, "centre's_neighbours": [{"atoms": "Ga2–As5", "group": "AsH₂(O), which leaves", "length_ang": 2.438, "bond_order": 0.86, "charge": 0.04}, {"atoms": "Ga2–O1", "group": "OH", "length_ang": 1.848, "bond_order": 0.69, "charge": -0.94, "hydrogen_bonds_accepted": 0, "angle_from_the_leaving_atom": 119}, {"atoms": "Ga2–O3", "group": "OH", "length_ang": 1.849, "bond_order": 0.69, "charge": -0.94, "hydrogen_bonds_accepted": 0, "angle_from_the_leaving_atom": 123}, {"atoms": "Ga2–O4", "group": "OH₂", "length_ang": 2.021, "bond_order": 0.38, "charge": -0.71, "hydrogen_bonds_accepted": 0, "angle_from_the_leaving_atom": 102}], "other_changing_bonds": [{"atoms": "As5–O6", "length_ang": 2.418, "bond_order": 0.29}, {"atoms": "O6–O7", "length_ang": 1.75, "bond_order": 0.71}]}, {"point": "intermediate 4", "what": "an intermediate with the bond whole, and no new group other than water on the metal, after the oxidant has split", "molecules": "AsGaH₆O₄ + 2 H₂O", "free_energy_at_25_C_kJ_per_mol": {"ωB97M-V": -229.2, "PBE0-D3(BJ)": -239.0, "r²SCAN-D4": -244.3, "LC-ωPBE-D3(BJ)": -245.3, "ωB97M-V in C-PCM": -200.8}, "energy_without_thermal_terms_by_ωB97M-V_kJ_per_mol": -297.5, "centre": "Ga2", "centre's_charge": 1.17, "centre's_neighbours": [{"atoms": "Ga2–As5", "group": "AsH₂(O), which leaves", "length_ang": 2.464, "bond_order": 0.73, "charge": 0.87}, {"atoms": "Ga2–O1", "group": "OH", "length_ang": 1.834, "bond_order": 0.73, "charge": -0.92, "hydrogen_bonds_accepted": 0, "angle_from_the_leaving_atom": 120}, {"atoms": "Ga2–O3", "group": "OH", "length_ang": 1.847, "bond_order": 0.67, "charge": -0.9, "hydrogen_bonds_accepted": 1, "angle_from_the_leaving_atom": 112}, {"atoms": "Ga2–O4", "group": "OH₂", "length_ang": 1.975, "bond_order": 0.42, "charge": -0.71, "hydrogen_bonds_accepted": 0, "angle_from_the_leaving_atom": 102}]}, {"point": "saddle 7", "what": "Between the two ends of its descents, H15 moves from O3 to O6 and H16 moves from O6 to O7.", "unstable_mode_per_cm": "660i", "that_mode_mostly_changes": ["O6–H15", "O3–H15"], "free_energy_at_25_C_kJ_per_mol": {"ωB97M-V": -230.6, "PBE0-D3(BJ)": -245.7, "r²SCAN-D4": -253.2, "LC-ωPBE-D3(BJ)": -249.3, "ωB97M-V in C-PCM": -210.8}, "energy_without_thermal_terms_by_ωB97M-V_kJ_per_mol": -289.7, "note": "By ωB97M-V, with the thermal terms, it lies under a neighbouring minimum, and so is no barrier from that side.", "centre": "Ga2", "centre's_charge": 1.17, "centre's_neighbours": [{"atoms": "Ga2–As5", "group": "AsH₂(O), which leaves", "length_ang": 2.476, "bond_order": 0.71, "charge": 0.87}, {"atoms": "Ga2–O1", "group": "OH", "length_ang": 1.838, "bond_order": 0.72, "charge": -0.92, "hydrogen_bonds_accepted": 0, "angle_from_the_leaving_atom": 118}, {"atoms": "Ga2–O3", "group": "OH₂", "length_ang": 1.935, "bond_order": 0.48, "charge": -0.77, "hydrogen_bonds_accepted": 0, "angle_from_the_leaving_atom": 103}, {"atoms": "Ga2–O4", "group": "OH", "length_ang": 1.855, "bond_order": 0.65, "charge": -0.89, "hydrogen_bonds_accepted": 1, "angle_from_the_leaving_atom": 113}], "other_changing_bonds": [{"atoms": "O3–H15", "length_ang": 1.172, "bond_order": 0.46}, {"atoms": "O6–H15", "length_ang": 1.257, "bond_order": 0.38}, {"atoms": "O6–H16", "length_ang": 1.043, "bond_order": 0.63}, {"atoms": "O7–H16", "length_ang": 1.498, "bond_order": 0.22}]}, {"point": "intermediate 5", "what": "an intermediate with the bond whole, and no new group other than water on the metal, after the oxidant has split", "molecules": "AsGaH₆O₄ + 2 H₂O", "free_energy_at_25_C_kJ_per_mol": {"ωB97M-V": -273.8, "PBE0-D3(BJ)": -278.1, "r²SCAN-D4": -281.2, "LC-ωPBE-D3(BJ)": -286.7, "ωB97M-V in C-PCM": -254.9}, "energy_without_thermal_terms_by_ωB97M-V_kJ_per_mol": -340.0, "centre": "Ga2", "centre's_charge": 1.21, "centre's_neighbours": [{"atoms": "Ga2–As5", "group": "AsH₂(O), which leaves", "length_ang": 2.529, "bond_order": 0.62, "charge": 0.83}, {"atoms": "Ga2–O1", "group": "OH", "length_ang": 1.844, "bond_order": 0.7, "charge": -0.93, "hydrogen_bonds_accepted": 0, "angle_from_the_leaving_atom": 109}, {"atoms": "Ga2–O3", "group": "OH", "length_ang": 1.856, "bond_order": 0.64, "charge": -0.9, "hydrogen_bonds_accepted": 1, "angle_from_the_leaving_atom": 106}, {"atoms": "Ga2–O4", "group": "OH", "length_ang": 1.852, "bond_order": 0.65, "charge": -0.89, "hydrogen_bonds_accepted": 1, "angle_from_the_leaving_atom": 108}]}, {"point": "saddle 8", "what": "Between the two ends of its descents, Ga2–O6 forms and Ga2–As5 breaks.", "unstable_mode_per_cm": "75i", "that_mode_mostly_changes": ["Ga2–O6"], "free_energy_at_25_C_kJ_per_mol": {"ωB97M-V": -257.3, "PBE0-D3(BJ)": -251.3, "r²SCAN-D4": -257.2, "LC-ωPBE-D3(BJ)": -265.1, "ωB97M-V in C-PCM": -238.2}, "energy_without_thermal_terms_by_ωB97M-V_kJ_per_mol": -314.2, "centre": "Ga2", "centre's_charge": 1.17, "centre's_neighbours": [{"atoms": "Ga2–As5", "group": "AsH₂(O), which leaves", "length_ang": 2.565, "bond_order": 0.6, "charge": 0.84}, {"atoms": "Ga2–O1", "group": "OH", "length_ang": 1.846, "bond_order": 0.69, "charge": -0.94, "hydrogen_bonds_accepted": 0, "angle_from_the_leaving_atom": 96}, {"atoms": "Ga2–O3", "group": "OH", "length_ang": 1.862, "bond_order": 0.62, "charge": -0.89, "hydrogen_bonds_accepted": 1, "angle_from_the_leaving_atom": 104}, {"atoms": "Ga2–O4", "group": "OH", "length_ang": 1.846, "bond_order": 0.69, "charge": -0.94, "hydrogen_bonds_accepted": 0, "angle_from_the_leaving_atom": 99}, {"atoms": "Ga2–O6", "group": "OH₂", "length_ang": 2.831, "bond_order": 0.11, "charge": -0.78, "hydrogen_bonds_accepted": 0, "angle_from_the_leaving_atom": 171}]}, "the products' complex"], "barrier_at_25_C_kJ_per_mol": {"ωB97M-V": 119.7, "PBE0-D3(BJ)": 90.6, "r²SCAN-D4": 59.8, "LC-ωPBE-D3(BJ)": 136.5, "ωB97M-V in C-PCM": 122.6}}, "a_fourth_path": {"mechanism": "oxidation in one step", "points": ["the reactants' complex", {"point": "saddle 9", "what": "Between the two ends of its descents, Ga2–O6 forms, As5–O6 forms, Ga2–As5 breaks, O6–O7 breaks and H11 moves from O4 to O7.", "unstable_mode_per_cm": "512i", "that_mode_mostly_changes": ["O6–O7", "As5–O6"], "free_energy_at_25_C_kJ_per_mol": {"ωB97M-V": 142.1, "PBE0-D3(BJ)": 112.4, "r²SCAN-D4": 61.0, "LC-ωPBE-D3(BJ)": 168.8, "ωB97M-V in C-PCM": 137.1}, "energy_without_thermal_terms_by_ωB97M-V_kJ_per_mol": 78.8, "centre": "Ga2", "centre's_charge": 1.13, "centre's_neighbours": [{"atoms": "Ga2–As5", "group": "AsH₂, which leaves", "length_ang": 2.57, "bond_order": 0.68, "charge": -0.1}, {"atoms": "Ga2–O1", "group": "OH", "length_ang": 1.86, "bond_order": 0.67, "charge": -0.94, "hydrogen_bonds_accepted": 0, "angle_from_the_leaving_atom": 101}, {"atoms": "Ga2–O3", "group": "OH", "length_ang": 1.865, "bond_order": 0.63, "charge": -0.9, "hydrogen_bonds_accepted": 1, "angle_from_the_leaving_atom": 109}, {"atoms": "Ga2–O4", "group": "OH₂", "length_ang": 2.079, "bond_order": 0.35, "charge": -0.69, "hydrogen_bonds_accepted": 0, "angle_from_the_leaving_atom": 150}, {"atoms": "Ga2–O6", "group": "OH(O)", "length_ang": 2.043, "bond_order": 0.34, "charge": -0.42, "hydrogen_bonds_accepted": 0, "angle_from_the_leaving_atom": 74}], "other_changing_bonds": [{"atoms": "As5–O6", "length_ang": 2.796, "bond_order": 0.2}, {"atoms": "O6–O7", "length_ang": 1.751, "bond_order": 0.74}]}, "the products' complex"], "barrier_at_25_C_kJ_per_mol": {"ωB97M-V": 142.1, "PBE0-D3(BJ)": 113.3, "r²SCAN-D4": 65.6, "LC-ωPBE-D3(BJ)": 168.8, "ωB97M-V in C-PCM": 137.1}}, "other_minima": [{"point": "intermediate 6", "what": "an intermediate with the bond whole, and a new group other than water on the metal", "molecules": "AsGaH₆O₄ + 2 H₂O", "free_energy_at_25_C_kJ_per_mol": {"ωB97M-V": 15.9, "PBE0-D3(BJ)": 9.4, "r²SCAN-D4": 3.4, "LC-ωPBE-D3(BJ)": 19.3, "ωB97M-V in C-PCM": 9.9}, "energy_without_thermal_terms_by_ωB97M-V_kJ_per_mol": -49.9, "centre": "Ga2", "centre's_charge": 1.05, "centre's_neighbours": [{"atoms": "Ga2–As5", "group": "AsH₂, which leaves", "length_ang": 2.423, "bond_order": 0.98, "charge": -0.1}, {"atoms": "Ga2–O1", "group": "OH", "length_ang": 1.866, "bond_order": 0.64, "charge": -0.89, "hydrogen_bonds_accepted": 1, "angle_from_the_leaving_atom": 124}, {"atoms": "Ga2–O3", "group": "OH₂", "length_ang": 2.023, "bond_order": 0.39, "charge": -0.7, "hydrogen_bonds_accepted": 0, "angle_from_the_leaving_atom": 112}, {"atoms": "Ga2–O7", "group": "O(O)", "length_ang": 1.904, "bond_order": 0.61, "charge": -0.57, "hydrogen_bonds_accepted": 0, "angle_from_the_leaving_atom": 112}], "imaginary_modes_counted_as_real_per_cm": ["26i"]}], "net_reaction": {"about": "That bond's reaction with the neutral reagent, between separate molecules in the continuum with no explicit water, each at 1 mol/L but for water, which is pure. The form of [OH][Ga]([OH])(<-[OH2])[O][AsH2] that is used has OH(As)(Ga) and OH(Ga) in place of the named form's O(As)(Ga) and OH₂(Ga), since none was found that is clearly lower by ωB97M-V. The path's own products may differ from these, as by taking up water. Against eight measured equilibria, ωB97M-V's net reactions are 28 kJ/mol (109%) too favourable for the four in which HF replaces a borate's OH, and 6 (47%) off on average for the rest.", "smiles": "OO + [OH][Ga]([OH])(<-[OH2])[AsH2] >> O + [OH][Ga]([OH])(<-[OH2])[O][AsH2]", "free_energy_at_25_C_kJ_per_mol": {"ωB97M-V": -310.3, "PBE0-D3(BJ)": -292.1, "r²SCAN-D4": -298.9, "LC-ωPBE-D3(BJ)": -309.0, "CCSD(T)": -316.4, "ωB97M-V in C-PCM": -293.4}, "energy_without_thermal_terms_by_ωB97M-V_kJ_per_mol": -324.6}, "other_saddles_or_held_points": {"about": "These are the structures' own B3LYP-D4 energies, with no thermal terms, above the reactants' complex. None is on the paths above.", "list": [{"between": ["intermediate 5", "an intermediate with the bond whole, after the oxidant has split"], "is_a_saddle": true, "energy_kJ_per_mol": -242.4, "changing_bonds_ang": ["Ga–O 2.91"]}, {"between": ["an intermediate with the bond whole, after the oxidant has split", "an intermediate with the bond whole, after the oxidant has split"], "is_a_saddle": true, "energy_kJ_per_mol": -94.7, "changing_bonds_ang": ["O–H 1.35", "O–H 1.16"]}, {"between": ["the reactants' complex", "intermediate 6"], "is_a_saddle": true, "energy_kJ_per_mol": 63.5, "changing_bonds_ang": ["Ga–O 2.11", "O–H 1.26", "O–H 1.32", "O–H 1.13", "O–H 1.17"]}, {"between": ["the reactants' complex", "intermediate 5"], "is_a_saddle": true, "energy_kJ_per_mol": 102.0, "changing_bonds_ang": ["As–O 2.39", "O–O 1.73"]}, {"between": ["the products' complex", "intermediate 6"], "is_a_saddle": true, "energy_kJ_per_mol": 105.7, "changing_bonds_ang": ["Ga–As 2.58", "As–O 2.74", "O–O 1.78"]}, {"between": ["the products' complex", "intermediate 1"], "is_a_saddle": true, "energy_kJ_per_mol": 119.5, "changing_bonds_ang": ["Ga–As 2.56", "As–O 2.69", "O–O 1.88"]}]}, "starts_in_the_search": 14530, "doubts": ["Some of these results are doubtful; see the notes after them."], "series": ["Ga(OH)₂(H₂O) bound to an element of group V, in which what changes is the group that leaves", "M(OH)₂(H₂O)–AsH₂, in which what changes is the element M", "Ga(OH)₂(H₂O)–AsH₂ with each etchant"], "structures_ang": {"the separate cluster": ["O 1.204 1.830 0.206", "Ga 0.105 0.478 -0.433", "O -0.895 -0.061 1.330", "O -1.271 1.436 -1.225", "As 0.986 -1.588 -1.354", "H 2.050 1.479 0.519", "H -0.441 -0.756 1.840", "H -1.039 0.674 1.952", "H -1.886 0.853 -1.692", "H 1.527 -2.030 0.004", "H -0.340 -2.316 -1.146"], "the reactants' complex": ["O -0.114 -0.159 -1.675", "Ga 1.142 -0.154 -0.295", "O 0.766 1.504 0.496", "O 0.140 -1.357 1.016", "As 3.407 -1.001 -0.448", "O -1.491 1.455 1.852", "O -1.969 0.118 1.597", "O -2.645 0.201 -0.942", "H 0.021 -0.893 -2.293", "H 1.491 1.805 1.064", "H -0.677 -0.868 1.347", "H 0.657 -1.607 1.800", "H 3.811 0.101 -1.425", "H 3.037 -1.964 -1.573", "H -0.609 1.485 1.357", "H -2.337 0.180 0.658", "H -1.711 0.076 -1.282", "H -2.917 1.078 -1.255"], "saddle 1": ["O 0.051 0.643 -1.394", "Ga -0.536 -0.132 0.197", "O 0.336 0.785 1.589", "O -2.114 2.216 0.862", "As -2.543 -1.407 0.608", "O 1.062 -1.622 0.333", "O 1.833 -1.380 1.529", "O 2.333 -0.733 -1.745", "H -0.596 0.525 -2.106", "H 0.891 1.502 1.243", "H -1.837 2.894 0.227", "H -1.346 2.111 1.451", "H -2.077 -2.537 -0.306", "H -3.293 -0.703 -0.520", "H 1.700 -1.382 -0.424", "H 1.452 -0.493 1.803", "H 3.116 -0.193 -1.555", "H 1.569 -0.095 -1.791"], "intermediate 1": ["O -0.839 -1.751 -1.027", "Ga -0.292 -1.131 0.653", "O 1.341 2.190 -0.696", "O -1.330 0.391 0.903", "As 0.504 -2.583 2.417", "O 1.548 -0.845 -1.612", "O 1.428 -0.318 -0.272", "O -1.325 2.344 -0.911", "H -0.881 -2.719 -1.062", "H 1.811 2.418 -1.513", "H -1.403 1.601 -0.248", "H -1.259 0.734 1.807", "H 0.850 -1.389 3.305", "H -0.896 -2.711 3.015", "H 0.644 -1.271 -1.708", "H 1.398 0.707 -0.428", "H 0.374 2.349 -0.883", "H -1.672 1.983 -1.741"], "saddle 2": ["O -1.504 -0.664 -2.902", "Ga -0.449 -0.751 -1.379", "O -0.032 -2.555 -1.267", "O -0.234 0.084 2.479", "As 1.416 0.814 -1.117", "O -1.498 -0.221 0.152", "O -2.619 -1.133 0.322", "O 1.836 1.513 1.788", "H -1.741 0.251 -3.114", "H 0.586 -2.730 -0.543", "H -0.742 -0.045 1.626", "H -0.845 0.537 3.080", "H 1.140 1.988 -2.018", "H 2.592 0.209 -1.836", "H 1.050 0.969 2.136", "H -3.362 -0.616 -0.035", "H 1.766 1.272 0.508", "H 2.641 1.079 2.119"], "intermediate 2": ["O 1.882 0.207 2.262", "Ga 0.423 -0.079 1.173", "O -0.215 1.384 0.222", "O 0.803 1.857 -2.201", "As -1.504 -1.020 2.457", "O -0.215 -1.841 -0.763", "O 0.969 -1.420 -0.018", "O 0.256 -0.635 -3.130", "H 1.776 1.009 2.797", "H -0.345 2.161 0.787", "H 0.259 2.538 -2.624", "H 0.423 1.747 -1.285", "H -1.801 -0.348 3.763", "H -2.832 -0.991 1.765", "H -0.056 -1.418 -1.651", "H 1.059 -0.987 -3.543", "H -1.367 -2.459 2.854", "H 0.486 0.294 -2.863"], "saddle 3": ["O -0.997 1.448 -0.406", "Ga -0.356 -0.041 0.498", "O -0.906 -0.294 2.232", "O -1.310 -1.485 -0.471", "As 2.301 1.038 1.222", "O 1.082 -1.985 -1.145", "O 1.370 -0.617 -0.054", "O -2.696 0.153 -2.086", "H -1.347 2.118 0.201", "H -0.296 0.129 2.855", "H -0.494 -1.913 -0.902", "H -1.870 -1.083 -1.192", "H 2.075 2.217 2.153", "H 3.227 1.683 0.225", "H 1.485 -2.666 -0.580", "H -2.407 0.229 -3.009", "H -2.153 0.815 -1.585", "H 3.292 0.256 2.044"], "the products' complex": ["O 1.262 -0.844 2.486", "Ga 0.024 -0.396 1.200", "O -1.370 -1.552 0.861", "O -0.597 1.331 1.452", "As 2.115 -1.769 -1.134", "O 0.967 -0.410 -0.498", "O -1.865 2.245 -0.725", "O -0.408 0.705 -2.389", "H 1.641 -1.719 2.318", "H -1.905 -1.710 1.653", "H 0.100 1.935 1.750", "H -1.429 1.937 0.119", "H 3.180 -1.476 -0.083", "H 1.487 -2.870 -0.282", "H 0.461 0.019 -1.270", "H -2.792 1.975 -0.646", "H 0.125 1.285 -2.953", "H -0.993 1.312 -1.858"], "saddle 4": ["O 2.777 1.545 1.044", "Ga 1.192 0.721 0.537", "O -0.067 2.044 0.081", "O 0.252 0.019 2.023", "As 1.188 -0.984 -1.214", "O -2.100 -0.322 0.961", "O -2.429 1.066 0.720", "O -1.744 -1.619 -1.302", "H 3.536 0.958 0.914", "H 0.047 2.365 -0.825", "H 0.675 -0.771 2.391", "H -1.214 -0.278 1.465", "H 2.142 -2.086 -0.840", "H 1.871 -0.439 -2.440", "H -1.939 -1.100 -0.455", "H -1.559 1.464 0.390", "H -2.161 -1.126 -2.031", "H -0.469 -1.456 -1.418"], "intermediate 3": ["O -3.035 0.283 -0.947", "Ga -1.361 -0.037 -0.232", "O -1.246 0.038 1.623", "O -0.610 -1.686 -0.651", "As 0.064 1.767 -1.203", "O 1.974 0.445 1.457", "O 1.232 -0.232 2.495", "O 2.051 -1.490 -0.402", "H -3.688 -0.342 -0.596", "H -1.637 0.853 1.974", "H 1.070 -1.630 -0.523", "H -0.851 -1.965 -1.547", "H 1.451 1.354 -1.586", "H 0.301 2.949 -0.313", "H 2.070 -0.268 0.764", "H 0.279 -0.114 2.194", "H -0.451 2.401 -2.460", "H 2.389 -2.326 -0.049"], "saddle 5": ["O -1.283 0.576 0.377", "Ga 0.416 0.018 -0.332", "O 1.152 -1.634 0.128", "O 1.121 1.175 -1.588", "As -0.992 -1.196 -2.390", "O 1.429 0.856 1.260", "O 2.012 -0.172 2.114", "O -0.569 1.615 2.424", "H -1.941 -0.135 0.423", "H 1.793 -0.988 1.590", "H 1.794 1.737 -1.175", "H -0.683 2.579 2.400", "H -1.935 -0.390 -3.255", "H -0.234 -1.886 -3.500", "H 0.428 1.375 2.025", "H -1.940 -2.327 -2.060", "H 0.515 -2.359 0.049", "H -1.086 1.155 1.509"], "saddle 6": ["O 2.550 1.848 -1.278", "Ga 1.973 0.410 -0.270", "O 3.510 -0.230 0.535", "O 1.032 1.298 1.284", "As 0.226 -1.041 -1.157", "O -2.145 -0.853 -0.717", "O -3.851 -0.711 -0.355", "O -1.404 0.457 1.621", "H 1.853 2.174 -1.865", "H 3.354 -1.086 0.961", "H 0.076 0.986 1.440", "H 1.507 1.205 2.127", "H 0.812 -1.491 -2.484", "H 0.510 -2.315 -0.390", "H -2.184 -0.213 -1.452", "H -4.075 -1.632 -0.572", "H -1.702 0.025 0.785", "H -2.042 1.168 1.786"], "intermediate 4": ["O 2.871 1.394 0.174", "Ga 1.146 0.784 0.284", "O 0.159 1.590 1.621", "O 1.228 -1.039 1.041", "As -0.165 0.430 -1.772", "O -1.563 -0.520 -1.426", "O -0.763 -2.386 0.210", "O -2.436 0.655 0.949", "H 3.275 1.177 -0.680", "H 0.144 2.554 1.520", "H 0.434 -1.639 0.744", "H 2.048 -1.518 0.834", "H -0.628 1.707 -2.428", "H 0.601 -0.246 -2.882", "H -1.139 -1.701 -0.442", "H -1.432 -2.486 0.904", "H -2.202 0.226 0.089", "H -1.577 1.017 1.260"], "saddle 7": ["O -1.701 0.479 -2.646", "Ga -0.749 0.075 -1.126", "O 1.027 0.838 -1.219", "O -0.274 -1.716 -1.049", "As -1.613 0.923 1.034", "O 1.845 0.612 1.049", "O -0.345 1.275 2.147", "O 1.543 -2.085 0.929", "H -2.201 1.303 -2.548", "H 1.040 1.762 -1.518", "H 0.882 -2.020 0.187", "H -1.044 -2.295 -0.936", "H -2.462 2.166 0.899", "H -2.571 -0.028 1.713", "H 1.492 0.784 -0.145", "H 0.977 0.889 1.557", "H 1.866 -0.380 1.111", "H 2.289 -2.582 0.563"], "intermediate 5": ["O -1.630 0.389 -2.738", "Ga -0.510 0.145 -1.293", "O 1.069 1.120 -1.256", "O 0.029 -1.621 -1.158", "As -1.772 0.751 0.813", "O 1.793 0.622 1.342", "O -0.701 0.946 2.227", "O 1.652 -2.108 0.936", "H -2.052 1.261 -2.723", "H 0.919 2.055 -1.460", "H 1.059 -1.987 0.145", "H -0.720 -2.235 -1.193", "H -2.548 2.040 0.828", "H -2.789 -0.226 1.334", "H 1.639 0.901 0.404", "H 0.251 0.831 1.929", "H 1.855 -0.361 1.276", "H 2.456 -2.523 0.588"], "saddle 8": ["O -0.490 0.092 -1.679", "Ga -0.517 -0.026 0.163", "O 1.115 -0.629 0.826", "O -1.497 1.125 1.222", "As -2.034 -2.090 0.293", "O 0.793 2.472 -0.076", "O -2.093 -2.944 -1.298", "O 3.089 0.929 -0.105", "H -0.027 0.896 -1.957", "H 3.731 1.122 0.595", "H 0.651 2.936 -0.914", "H 1.694 2.080 -0.148", "H -3.502 -1.943 0.599", "H -1.671 -3.254 1.171", "H 2.445 0.283 0.296", "H -1.046 1.984 1.200", "H 1.103 -0.688 1.793", "H -1.745 -2.345 -1.981"], "saddle 9": ["O -1.956 -2.119 -0.107", "Ga -0.890 -0.595 -0.130", "O -0.718 0.336 -1.737", "O 0.726 -1.813 -0.608", "As -2.136 0.896 1.551", "O 0.544 0.321 1.001", "O 2.226 -0.034 0.667", "O 1.807 1.375 -1.668", "H -2.810 -1.926 0.307", "H -1.379 1.042 -1.805", "H 1.508 -1.378 -0.166", "H 0.657 -2.711 -0.246", "H -1.602 0.424 2.896", "H -1.368 2.209 1.565", "H 0.544 0.011 1.929", "H 2.236 0.562 -0.128", "H 0.865 1.062 -1.740", "H 1.746 2.337 -1.578"], "intermediate 6": ["O 1.255 0.771 0.751", "Ga -0.584 0.738 0.432", "O -0.986 -1.040 1.307", "O 0.077 -2.771 -0.302", "As -2.108 2.473 1.163", "O 0.150 -0.628 -1.955", "O -0.795 0.343 -1.419", "O 2.440 0.757 -1.630", "H 1.489 1.404 1.445", "H -0.597 -1.809 0.766", "H 0.969 -3.038 -0.032", "H 0.206 -2.060 -0.982", "H -1.825 2.162 2.631", "H -3.299 1.518 1.115", "H 2.423 1.640 -2.028", "H 1.012 -0.127 -1.971", "H -1.937 -1.213 1.404", "H 2.110 0.880 -0.696"]}, "notes_on_the_results": {"doubts": ["For saddle 9: Its closed shell is unstable: letting the spins polarise lowers PBE0's energy by 0.03 eV in a small basis, but the energies are the closed shell's.", "The structures' own method gives a barrier 34 kJ/mol lower, so ωB97M-V's own saddle may lie elsewhere."]}, "run_times": ["search by a learned potential (OrbMol-v2) plus a model of solvation, 8 runs (7 to 18 atoms): 50 to 2,002 s each on 16 vCPUs (AMD EPYC, Intel Xeon).", "convergence of saddles, with the descents to their ends, by B3LYP-D4 in C-PCM water, in PySCF, 23 runs (18 atoms): 105 to 793 s each on 8 vCPUs (AMD EPYC, Intel Xeon).", "relaxation of the lowest candidates by B3LYP-D4 in C-PCM water, in PySCF, 9 runs (18 atoms): 114 to 295 s each on 8 vCPUs (AMD EPYC, Intel Xeon).", "search by a learned potential (OrbMol-v2) plus a model of solvation, 2 runs (18 atoms): 204 to 260 s each on 32 vCPUs (AMD EPYC).", "vibrations by B3LYP-D4 in C-PCM water, in PySCF, 21 runs (12 to 18 atoms): 101 to 433 s each on 16 vCPUs (AMD EPYC, Intel Xeon).", "def2-TZVPD single points in PySCF, in four functionals in SMD water, and in ωB97M-V also in C-PCM and a vacuum, 27 runs (3 to 18 atoms): 18 to 794 s each on 4 vCPUs (AMD EPYC, Intel Xeon).", "relaxation of the lowest candidates by B3LYP-D4 in C-PCM water, in PySCF, 6 runs (3 to 12 atoms): 17 to 239 s each on 4 vCPUs (AMD EPYC, Intel Xeon).", "vibrations by B3LYP-D4 in C-PCM water, in PySCF, 4 runs (3 to 11 atoms): 7 to 272 s each on 4 vCPUs (AMD EPYC).", "search by a learned potential (OrbMol-v2) plus a model of solvation, 3 runs (3 to 7 atoms): 10 to 306 s each on 4 vCPUs (AMD EPYC)."]}